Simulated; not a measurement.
{"material": "amorphous Hf₅₁La₄₉ oxynitride with 11% N", "family": "amorphous high-κ oxides", "design": {"base": "Hf", "second": "La", "second_percent": 49, "third": null, "third_percent": 0, "fourth": null, "fourth_percent": 0, "nitrogen": 11}, "nominal_atomic_percent": {"Hf": 19.15, "La": 18.4, "N": 6.87, "O": 55.59}, "method": "One cell of this glass, which learned potentials quenched from the melt and DFT then relaxed. One cell's values scatter about the glass's. Springs kept the hot anions from pairing. So fast a quench leaves more disorder than a real glass has, and the composition may really crystallise or unmix. VASP then calculated the cells in r²SCAN+rVV10 at one k-point, without spin. A cell counts as relaxed if no force is over 0.15 eV/Å. A learned potential proposes how the ions follow a strain or a field, and directions in which it slides are pinned. That can leave one cell's modulus a fifth too high. The moduli are Voigt's averages, an upper bound. Neighbours are counted within 1.32 times the cation's usual distance to its three nearest anions, and their means are over the cations. The mean bond length averages each kind of bond's median. The formation energy is from the elements' crystals and molecules, whose runs had their own cutoff and k-meshes, with no correction. The electrons' responses are plain r²SCAN's. The spectrum is of independent electrons on a finer mesh, with the empty bands raised by HSE06's shift. Tauc's line is fitted where α is 30,000 to 200,000 per cm, and no gap is given where it ends well below the cells' lowest transitions. The index is at 633 nm, from ε∞ in a finite field, with that spectrum's dispersion.", "check_against_measurements": {"summary": "Against measurements on dense films and bulk glasses of oxides and oxynitrides, this method's mean error, and its root-mean-square error in a change, were: density 1% low and 5% (45 cases); Young's modulus 18% low and 21% (29 cases); index 1% high and 3% (34 cases); dielectric constant κ 3% low and 37% (76 cases); Tauc gap 13% low and 23% (31 cases, and 1 with no value). Over amorphous materials of all sorts, they were 1% high and 2% for 50 bond lengths, and 1% high and 13% for 53 coordination numbers. No formation energy or thermal conductivity was compared.", "properties": {"density": {"bar": "met", "least_change_taken_as_resolved": "12%"}, "Young's modulus": {"bar": "missed, with an error in a change of 21% (23% among films), against a bar of 11% and 64% for predicting no change", "least_change_taken_as_resolved": "26%"}, "refractive index": {"bar": "missed, with an error in a change of 4.1% among films, against a bar of 3.5% and 19% for predicting no change", "least_change_taken_as_resolved": "7%"}, "dielectric constant κ": {"bar": "missed, with an error in a change of 37% (45% among films), against a bar of 15% and 90% for predicting no change", "least_change_taken_as_resolved": "57%"}, "Tauc gap": {"bar": "missed, with an error in a change of 23%, against a bar of 9% and 39% for predicting no change", "least_change_taken_as_resolved": "26%"}, "mean bond length": {"bar": "missed, with an error in a change of 2.7% among films, against a bar of 2% and 22% for predicting no change", "least_change_taken_as_resolved": "4%"}, "mean coordination number": {"bar": "missed, with an error in a change of 13% (15% among films), against a bar of 10% and 69% for predicting no change", "least_change_taken_as_resolved": "17%"}}}, "known_limit": "In the comparison with measurements, five of nine films with much La or Zr had a calculated κ of 1.6 to 1.8 times the measured one, though two of LaLuO₃ had a third too little. So a rise in κ that comes from adding either may not be real.", "atoms_in_the_cell": {"Hf": 19, "La": 17, "N": 7, "O": 53}, "density_g_per_cm3": 7.959, "youngs_modulus_gpa": 111.375, "mean_coordination": 6.472, "mean_bond_length_angstrom": 2.314, "formation_energy_ev_per_atom": -3.504, "bulk_modulus_gpa": 122.049, "shear_modulus_gpa": 41.314, "failures": [], "structure_from_the_learned_potential": {"cubic_cell_side_angstrom": 11.191, "positions_angstrom": {"Hf": [[9.091, 2.595, 0.252], [8.142, 5.119, 2.638], [1.637, 10.787, 10.756], [2.735, 0.879, 8.167], [3.228, 10.885, 2.647], [4.995, 3.918, 8.403], [4.628, 9.62, 11.083], [9.098, 8.191, 3.359], [6.742, 1.226, 1.667], [3.182, 6.173, 6.735], [8.802, 0.069, 5.539], [3.344, 2.322, 0.23], [6.54, 10.075, 3.933], [6.49, 6.76, 8.956], [0.607, 4.19, 2.049], [9.63, 6.301, 10.916], [6.213, 3.882, 0.086], [9.344, 3.0, 4.977], [3.849, 7.802, 3.442]], "La": [[10.497, 0.601, 8.606], [1.102, 9.479, 5.832], [8.72, 9.634, 0.214], [2.02, 2.545, 5.339], [4.698, 9.468, 6.929], [11.117, 5.894, 5.25], [3.638, 6.186, 11.119], [4.112, 4.585, 3.043], [6.485, 6.321, 5.52], [5.991, 2.033, 5.431], [6.66, 0.618, 9.109], [1.075, 7.792, 9.016], [8.431, 3.988, 8.044], [0.998, 3.93, 8.751], [8.894, 8.448, 7.604], [10.906, 0.481, 2.351], [0.885, 8.01, 1.745]], "N": [[2.852, 6.653, 2.118], [4.977, 5.824, 7.601], [2.005, 1.532, 10.054], [7.199, 2.078, 10.814], [6.669, 4.791, 9.498], [4.319, 3.624, 10.27], [3.913, 6.312, 4.876]], "O": [[2.689, 8.108, 7.043], [2.06, 1.108, 3.359], [8.762, 0.773, 1.256], [2.396, 3.753, 1.228], [8.349, 9.276, 4.963], [10.73, 8.04, 10.84], [9.891, 4.202, 3.402], [7.979, 6.204, 7.429], [1.018, 1.789, 7.411], [2.312, 5.887, 9.08], [4.147, 3.028, 4.739], [8.208, 7.474, 9.952], [8.583, 4.603, 0.484], [10.864, 11.035, 10.904], [3.552, 0.208, 0.63], [2.617, 9.31, 3.894], [7.594, 3.79, 5.401], [8.823, 6.883, 1.735], [6.578, 10.947, 6.025], [3.592, 2.606, 7.572], [10.893, 2.598, 1.302], [10.113, 9.478, 2.149], [1.504, 10.311, 1.607], [9.906, 2.701, 9.601], [8.713, 6.415, 4.327], [5.408, 5.389, 1.088], [6.358, 2.604, 7.744], [10.48, 5.534, 9.29], [7.485, 9.211, 2.464], [1.371, 4.319, 3.862], [8.703, 1.644, 6.721], [2.983, 11.081, 6.377], [10.267, 1.186, 4.578], [6.379, 5.409, 3.455], [10.214, 10.35, 6.65], [7.669, 0.741, 3.845], [6.554, 8.359, 7.601], [11.105, 7.668, 6.938], [5.252, 7.888, 10.226], [7.527, 3.102, 2.142], [8.553, 10.42, 9.084], [6.333, 10.731, 0.193], [5.233, 0.246, 3.107], [5.065, 2.444, 1.42], [2.623, 8.889, 10.719], [10.305, 3.942, 6.35], [1.707, 4.799, 6.62], [4.395, 10.834, 9.054], [4.423, 9.127, 1.84], [0.065, 5.749, 1.009], [1.345, 10.36, 8.696], [5.44, 8.609, 4.691], [11.091, 7.92, 4.024]]}}, "structure_relaxed_by_dft": {"cubic_cell_side_angstrom": 11.181, "positions_angstrom": {"Hf": [[9.087, 2.596, 0.252], [8.118, 5.116, 2.63], [1.619, 10.773, 10.741], [2.733, 0.865, 8.167], [3.223, 10.874, 2.638], [4.991, 3.913, 8.411], [4.618, 9.621, 11.053], [9.091, 8.179, 3.349], [6.737, 1.201, 1.663], [3.185, 6.163, 6.731], [8.8, 0.069, 5.553], [3.335, 2.328, 0.249], [6.55, 10.075, 3.941], [6.488, 6.752, 8.942], [0.598, 4.208, 2.061], [9.62, 6.305, 10.911], [6.206, 3.873, 0.111], [9.331, 2.983, 4.975], [3.857, 7.81, 3.421]], "La": [[10.487, 0.604, 8.601], [1.112, 9.477, 5.839], [8.71, 9.623, 0.218], [2.007, 2.537, 5.35], [4.704, 9.459, 6.92], [11.094, 5.88, 5.25], [3.654, 6.192, 11.118], [4.088, 4.583, 3.049], [6.484, 6.34, 5.51], [5.97, 2.033, 5.44], [6.664, 0.604, 9.085], [1.082, 7.758, 9.014], [8.427, 3.971, 8.044], [0.999, 3.913, 8.738], [8.9, 8.424, 7.608], [10.899, 0.489, 2.341], [0.888, 8.019, 1.738]], "N": [[2.835, 6.654, 2.121], [4.99, 5.803, 7.564], [1.994, 1.534, 10.047], [7.201, 2.075, 10.776], [6.638, 4.789, 9.494], [4.3, 3.632, 10.28], [3.912, 6.32, 4.872]], "O": [[2.701, 8.103, 7.05], [2.049, 1.098, 3.361], [8.742, 0.779, 1.272], [2.377, 3.768, 1.225], [8.347, 9.277, 4.952], [10.712, 8.058, 10.816], [9.873, 4.198, 3.409], [7.982, 6.193, 7.442], [1.019, 1.772, 7.401], [2.351, 5.863, 9.061], [4.132, 2.992, 4.702], [8.19, 7.465, 9.953], [8.574, 4.603, 0.462], [10.841, 11.054, 10.906], [3.544, 0.199, 0.614], [2.606, 9.296, 3.879], [7.585, 3.774, 5.388], [8.812, 6.884, 1.721], [6.566, 10.934, 6.035], [3.602, 2.582, 7.566], [10.874, 2.62, 1.313], [10.112, 9.479, 2.161], [1.504, 10.318, 1.602], [9.911, 2.713, 9.592], [8.69, 6.409, 4.314], [5.442, 5.425, 1.082], [6.349, 2.59, 7.741], [10.489, 5.554, 9.284], [7.48, 9.214, 2.457], [1.362, 4.323, 3.875], [8.704, 1.638, 6.743], [2.986, 11.075, 6.368], [10.26, 1.171, 4.572], [6.354, 5.385, 3.461], [10.216, 10.335, 6.644], [7.664, 0.764, 3.865], [6.558, 8.341, 7.568], [11.11, 7.658, 6.929], [5.234, 7.895, 10.183], [7.509, 3.113, 2.106], [8.547, 10.396, 9.07], [6.323, 10.722, 0.201], [5.232, 0.236, 3.101], [5.064, 2.437, 1.411], [2.604, 8.859, 10.723], [10.304, 3.924, 6.348], [1.722, 4.78, 6.62], [4.377, 10.813, 9.059], [4.417, 9.119, 1.828], [0.066, 5.762, 1.002], [1.339, 10.343, 8.687], [5.44, 8.609, 4.676], [11.077, 7.895, 4.011]]}}, "run_times": ["melt and quench on the learned potential PET-MAD-S 1.6 (with VASP's single points, to correct its pressure), 6 runs (96 to 104 atoms): 6,743 to 10,147 s each on 4 vCPUs (AMD EPYC).", "r²SCAN+rVV10 relaxation in VASP, 6 runs (96 to 104 atoms): 514 to 7,851 s each on 16 vCPUs (AMD EPYC, Intel Xeon).", "r²SCAN response to a field in VASP, 4 runs (101 to 104 atoms): 3,325 to 5,388 s each on 16 vCPUs (AMD EPYC, Intel Xeon).", "r²SCAN+rVV10 force constants in VASP, 4 runs (101 to 104 atoms): 1,448 to 3,294 s each on 16 vCPUs (AMD EPYC).", "r²SCAN+rVV10 elastic constants in VASP, 6 runs (96 to 104 atoms): 1,584 to 5,161 s each on 16 vCPUs (AMD EPYC, Intel Xeon).", "HSE06 levels in VASP, 4 runs (101 to 104 atoms): 514 to 854 s each on 16 vCPUs (AMD EPYC).", "r²SCAN optical spectrum in VASP, 4 runs (101 to 104 atoms): 1,507 to 1,788 s each on 16 vCPUs (AMD EPYC)."]}